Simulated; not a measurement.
{"conductor": "W (bcc)", "boundary": "Σ3 (112)[1-10] symmetric tilt boundary (the coherent twin)", "disorientation_deg": 60.0, "guest": "O", "series": ["The resistance that guests add to the Σ3 (112)[1-10] symmetric tilt boundary of W (bcc)", "The resistance that O adds to conductors' grain boundaries"], "method": "Landauer transmission at zero bias between two semi-infinite perfect crystals, from plane-wave PAW DFT in our DFT code, in r²SCAN, PBEsol, LAK (the meta-GGA of Lebeda, Aschebrock and Kümmel) and PBEsol+SOC (with spin–orbit coupling), all on one structure. The junction's potential comes from a slab of 40 atoms, with about 15 Å or more of each crystal, k-points that span 38 Å or more, a Gaussian smearing of 0.1 eV and no search for lower electronic states. Each crystal's potential comes from a bulk run of its own. The plane waves fade out smoothly around 540 eV in r²SCAN, 510 eV in PBEsol, 570 eV in LAK and 510 eV in PBEsol+SOC. The conductance per area, G, is averaged over the electrons' energies at 300 K, with the atoms at rest, and is summed over 3,647 inequivalent k-points in r²SCAN, which the program refined. With G₁ and G₂ the perfect crystals' ballistic conductances, the specific resistance is 1/G − (1/G₁ + 1/G₂)/2, a formula that takes the arriving electrons' directions to be randomised. 1 fΩ m² is 10⁻¹⁵ Ω m². Those sizes and methods are of the cell with 8.13 guests per nm². The clean boundary has the same cutoffs, in its own repeat.", "structure_found_by": "The clean boundary is flat, ordered and at 0 K. 3,727 trials on interatomic potentials, ranked by the learned potential PET-MAD, proposed its forms. r²SCAN relaxed the best in a periodic bicrystal, whose boundaries are about 13 Å apart, and this is the lowest that ended soundly, or the simplest that ties with it. It was then set between two perfect crystals at r²SCAN's lattice, which were held at the offset of that bicrystal's grains, and r²SCAN relaxed the 19 Å between them again, in a slab with about 7 Å or more of each. At 1.36 guests per nm², a learned potential proposed the guest's sites, r²SCAN relaxed 7 of them, and the lowest sound one was taken. Each denser cell starts from that site in a smaller repeat, with no new search, so it needn't be the lowest form at its coverage, and whether it would form wasn't calculated. Every cell was relaxed as a bicrystal with guests at one of its two boundaries, whose grains could part and slide, and then between perfect crystals as the clean one was. The guests are an ordered array, and not a random one. The dilute guest had no moment over 0.1 μB, so no cell has spin.", "tests": "On 15 ordered grain boundaries in 11 conductors, 25 Å of each crystal in the slab changed the resistance by at most 0.5%. Relaxing a region about 10 Å thicker around each of those boundaries changed its resistance by at most 2%. As a second code, SIESTA with TBtrans repeated 200 of our smaller ordered boundaries in PBEsol, on the same structures and by the same formula. Of those, 95 had a guest, and 183 were drawn at random. It gave no result on 2 more. Our DFT code's whole resistance differed from SIESTA's by a median 1.3%, and by at most 20%. In seven null tests, in which the guest was the host's own atom in a shaken supercell, the resistance came within 1.5% of the clean boundary's, and our margin for a real change is twice that. Without the refined run, what the guests add in the main method moved by a median 0.2% of the clean boundary's resistance, and by at most 3%, in 51 cells of 19 cases. A null test at copper's coherent twin was then 3.6% off, so without that run the margin is 7% at a boundary that reflects under a tenth.", "lab_check": "We found no usable measurement of what a known amount of an impurity adds to a boundary's resistance. On elemental metals' clean boundaries this method missed its lab check, as in earlier studies, since real polycrystals resisted up to several times as much.", "the_dilute_site": {"about": "In r²SCAN, PBEsol and RPBE, on r²SCAN's structures, scaled to each method's lattice, at a fixed length and at 0 K. A negative energy favours the boundary over the guest's lowest site in the bulk. In 20 tests, twice the area moved such an energy by about 0.04 eV on average (3 to 6% of the mean size), and by 0.2 eV at most. The lab check above isn't of these energies.", "sort": "an added atom", "distance_from_the_boundary's_plane_A": 0.0, "segregation_energy_eV": {"r²SCAN": -1.77, "PBEsol": -1.67, "RPBE": -1.53}}, "by_coverage": [{"guests_per_nm2": 1.36, "guests'_spacing_along_their_rows_and_between_those_A": [9.0, 8.2], "doubts": ["Some of these results are doubtful; see the notes after them."], "results": {"r²SCAN": {"specific_resistance_fOhm_m2": 1.1, "conductance_per_fOhm_m2": 0.4364, "perfect_crystal's_ballistic_conductance_per_fOhm_m2": 0.839, "percent_of_channels_reflected": 48.0, "program's_estimate_of_the_k_sum's_error_in_the_conductance_percent": 0.8}, "PBEsol": {"specific_resistance_fOhm_m2": 1.04, "conductance_per_fOhm_m2": 0.4707, "perfect_crystal's_ballistic_conductance_per_fOhm_m2": 0.921, "percent_of_channels_reflected": 48.9, "program's_estimate_of_the_k_sum's_error_in_the_conductance_percent": 0.8}, "LAK": {"specific_resistance_fOhm_m2": 1.25, "conductance_per_fOhm_m2": 0.3822, "perfect_crystal's_ballistic_conductance_per_fOhm_m2": 0.731, "percent_of_channels_reflected": 47.7, "program's_estimate_of_the_k_sum's_error_in_the_conductance_percent": 0.7}, "PBEsol+SOC": {"specific_resistance_fOhm_m2": 1.24, "conductance_per_fOhm_m2": 0.397, "perfect_crystal's_ballistic_conductance_per_fOhm_m2": 0.781, "percent_of_channels_reflected": 49.2, "program's_estimate_of_the_k_sum's_error_in_the_conductance_percent": 0.8}}, "clean_boundary's_specific_resistance_fOhm_m2": {"r²SCAN": 0.995, "PBEsol": 0.964, "LAK": 1.11, "PBEsol+SOC": 1.19}, "added_resistance_fOhm_m2": {"r²SCAN": 0.104, "PBEsol": 0.074, "LAK": 0.14, "PBEsol+SOC": 0.05}, "added_as_percent_of_the_clean": {"r²SCAN": 10, "PBEsol": 8, "LAK": 13, "PBEsol+SOC": 4}, "agreement": "All 4 methods with a value have it raise the resistance, by 4% to 13%.", "in_r²SCAN": {"guest's_neighbours_within_1.25_times_its_shortest_bonds_A": {"W": [2.03, 2.03, 2.09, 2.12, 2.12]}, "widening_over_the_clean_boundary_A": 0.05, "grains'_slide_from_the_start_A": 0.0, "largest_change_in_a_distance_under_3.5_A_from_the_start_A": 0.02, "guest's_Bader_charge_e": -1.34}, "notes_on_the_results": {"doubts": ["The methods differ by more than twofold on what the guest adds, so its size is unsettled.", "In r²SCAN and PBEsol and LAK and PBEsol+SOC this cell or the clean one lacks the second, refined self-consistent run, so their difference is less sure.", "In the transmission's longer slab r²SCAN leaves a force of 0.14 eV/Å on a relaxed atom."]}}, {"guests_per_nm2": 2.71, "guests'_spacing_along_their_rows_and_between_those_A": [5.3, 7.0], "doubts": ["Some of these results are doubtful; see the notes after them."], "results": {"r²SCAN": {"specific_resistance_fOhm_m2": 1.2, "conductance_per_fOhm_m2": 0.4168, "perfect_crystal's_ballistic_conductance_per_fOhm_m2": 0.837, "percent_of_channels_reflected": 50.2, "program's_estimate_of_the_k_sum's_error_in_the_conductance_percent": 0.6}, "PBEsol": {"specific_resistance_fOhm_m2": 1.15, "conductance_per_fOhm_m2": 0.4464, "perfect_crystal's_ballistic_conductance_per_fOhm_m2": 0.92, "percent_of_channels_reflected": 51.5, "program's_estimate_of_the_k_sum's_error_in_the_conductance_percent": 0.7}, "LAK": {"specific_resistance_fOhm_m2": 1.3, "conductance_per_fOhm_m2": 0.3742, "perfect_crystal's_ballistic_conductance_per_fOhm_m2": 0.731, "percent_of_channels_reflected": 48.8, "program's_estimate_of_the_k_sum's_error_in_the_conductance_percent": 0.6}, "PBEsol+SOC": {"specific_resistance_fOhm_m2": 1.37, "conductance_per_fOhm_m2": 0.3764, "perfect_crystal's_ballistic_conductance_per_fOhm_m2": 0.78, "percent_of_channels_reflected": 51.8, "program's_estimate_of_the_k_sum's_error_in_the_conductance_percent": 0.8}}, "clean_boundary's_specific_resistance_fOhm_m2": {"r²SCAN": 0.995, "PBEsol": 0.964, "LAK": 1.11, "PBEsol+SOC": 1.19}, "added_resistance_fOhm_m2": {"r²SCAN": 0.21, "PBEsol": 0.189, "LAK": 0.2, "PBEsol+SOC": 0.18}, "added_as_percent_of_the_clean": {"r²SCAN": 21, "PBEsol": 20, "LAK": 18, "PBEsol+SOC": 16}, "agreement": "All 4 methods with a value have it raise the resistance, by 16% to 21%.", "in_r²SCAN": {"guest's_neighbours_within_1.25_times_its_shortest_bonds_A": {"W": [2.03, 2.03, 2.1, 2.12, 2.13]}, "widening_over_the_clean_boundary_A": 0.11, "grains'_slide_from_the_start_A": 0.01, "largest_change_in_a_distance_under_3.5_A_from_the_start_A": 0.25, "guest's_Bader_charge_e": -1.34}, "notes_on_the_results": {"doubts": ["In r²SCAN and PBEsol and LAK and PBEsol+SOC this cell or the clean one lacks the second, refined self-consistent run, so their difference is less sure.", "In the transmission's longer slab r²SCAN leaves a force of 0.12 eV/Å on a relaxed atom."]}}, {"guests_per_nm2": 8.13, "guests'_spacing_along_their_rows_and_between_those_A": [2.7, 4.5], "doubts": ["Some of these results are doubtful; see the notes after them."], "results": {"r²SCAN": {"specific_resistance_fOhm_m2": 1.63, "conductance_per_fOhm_m2": 0.3546, "perfect_crystal's_ballistic_conductance_per_fOhm_m2": 0.837, "percent_of_channels_reflected": 57.7, "program's_estimate_of_the_k_sum's_error_in_the_conductance_percent": 0.6}, "PBEsol": {"specific_resistance_fOhm_m2": 1.57, "conductance_per_fOhm_m2": 0.3768, "perfect_crystal's_ballistic_conductance_per_fOhm_m2": 0.92, "percent_of_channels_reflected": 59.0, "program's_estimate_of_the_k_sum's_error_in_the_conductance_percent": 0.6}, "LAK": {"specific_resistance_fOhm_m2": 1.71, "conductance_per_fOhm_m2": 0.325, "perfect_crystal's_ballistic_conductance_per_fOhm_m2": 0.732, "percent_of_channels_reflected": 55.6, "program's_estimate_of_the_k_sum's_error_in_the_conductance_percent": 0.6}, "PBEsol+SOC": {"specific_resistance_fOhm_m2": 1.84, "conductance_per_fOhm_m2": 0.3205, "perfect_crystal's_ballistic_conductance_per_fOhm_m2": 0.781, "percent_of_channels_reflected": 59.0, "program's_estimate_of_the_k_sum's_error_in_the_conductance_percent": 0.8}}, "clean_boundary's_specific_resistance_fOhm_m2": {"r²SCAN": 0.995, "PBEsol": 0.964, "LAK": 1.11, "PBEsol+SOC": 1.19}, "added_resistance_fOhm_m2": {"r²SCAN": 0.631, "PBEsol": 0.603, "LAK": 0.6, "PBEsol+SOC": 0.65}, "added_as_percent_of_the_clean": {"r²SCAN": 63, "PBEsol": 63, "LAK": 55, "PBEsol+SOC": 55}, "agreement": "All 4 methods with a value have it raise the resistance, by 55% to 63%.", "in_r²SCAN": {"guest's_neighbours_within_1.25_times_its_shortest_bonds_A": {"W": [2.07, 2.07, 2.07, 2.27, 2.27, 2.42]}, "widening_over_the_clean_boundary_A": 0.45, "grains'_slide_from_the_start_A": 0.01, "largest_change_in_a_distance_under_3.5_A_from_the_start_A": 0.3, "guest's_Bader_charge_e": -1.32}, "notes_on_the_results": {"doubts": ["In r²SCAN and PBEsol and LAK and PBEsol+SOC this cell or the clean one lacks the second, refined self-consistent run, so their difference is less sure."]}}], "the_boundary": {"about": "In r²SCAN, for the clean boundary in the periodic bicrystal. A bond joins atoms within 3.83 Å. An atom is disturbed if its neighbours lie, as a root mean square, over a tenth of the shortest bond from their places in either grain.", "lattice_constants_A": [3.169, 3.169, 3.169], "energy_J_m2": 0.831, "excess_volume_A3_per_A2": 0.09, "repeat's_area_A2": 12.3, "the_boundary's_plane_is": "a mirror", "disturbed_atoms_per_nm2": 24.4, "net_bonds_missing_per_nm2": 8.1, "shortest_distances_A": {"bicrystal": {"W–W": 2.72}, "bulk": {"W–W": 2.74}}}, "structure_at_8.13_guests_per_nm2": {"guest's_place_among_the_atoms_between_counted_from_0": 8, "repeat_in_the_plane_A": [[4.4816, 0.0, 0.0], [0.0, 2.7444, 0.0]], "lower_crystal": {"fills_the_heights_below_A": 3.282, "vectors_A": [[0.0, 2.7444, 0.0], [-4.4816, 0.0, 0.0], [2.2408, -0.9148, 1.2937]], "atoms_A": [["W", 2.236, 1.382, 6.516]]}, "atoms_between_A": [["W", 2.236, 0.478, 3.928], ["W", -0.005, 2.298, 5.223], ["W", 2.235, 1.386, 6.505], ["W", -0.005, 0.47, 7.818], ["W", 2.236, 2.312, 9.096], ["W", -0.004, 1.374, 10.439], ["W", 2.242, 0.434, 11.595], ["W", 4.471, 2.092, 13.261], ["O", 2.053, 1.958, 13.262], ["W", 2.242, 0.435, 14.928], ["W", -0.004, 1.375, 16.084], ["W", 2.236, 2.313, 17.427], ["W", -0.005, 0.472, 18.705], ["W", 2.235, 1.388, 20.018], ["W", -0.004, 2.301, 21.3], ["W", 2.237, 0.48, 22.595]], "upper_crystal": {"fills_the_heights_above_A": 23.241, "vectors_A": [[0.0, -2.7444, 0.0], [4.4816, 0.0, 0.0], [-2.2408, 0.9148, 1.2937]], "atoms_A": [["W", 2.237, 1.384, 20.007]]}}, "run_times": ["r²SCAN relaxation between two leads, in our DFT code, 2 runs (25 to 26 atoms): 31 to 104 s each on 16 vCPUs (AMD EPYC, Intel Xeon 6975P-C).", "r²SCAN relaxation of a bicrystal and its third vector, in our DFT code, 2 runs (120 to 121 atoms): 11 to 14 s each on one H100.", "r²SCAN relaxation between two leads, in our DFT code, 2 runs (76 to 151 atoms): 126 to 447 s each on 32 vCPUs (AMD EPYC, AMD EPYC 9755).", "r²SCAN transmission in our DFT code, 2 runs (118 to 235 atoms): 160 to 622 s each on one H100.", "PBEsol transmission in our DFT code, 2 runs (118 to 235 atoms): 131 to 518 s each on one H100.", "LAK transmission in our DFT code, 2 runs (118 to 235 atoms): 182 to 617 s each on one H100.", "PBEsol+SOC transmission in our DFT code, 4 runs (39 to 235 atoms): 99 to 6,998 s each on one H100.", "r²SCAN transmission in our DFT code, 2 runs (39 to 40 atoms): 643 to 2,621 s each on 16 vCPUs (AMD EPYC 9755).", "PBEsol transmission in our DFT code, 2 runs (39 to 40 atoms): 485 to 2,301 s each on 16 vCPUs (AMD EPYC 9755, Intel Xeon Platinum 8488C).", "LAK transmission in our DFT code, 2 runs (39 to 40 atoms): 623 to 3,275 s each on 16 vCPUs (AMD EPYC 9755).", "r²SCAN relaxation of a bicrystal and its third vector, in our DFT code, 4 runs (20 to 61 atoms): 67 to 298 s each on 16 vCPUs (AMD EPYC, Intel Xeon)."]}